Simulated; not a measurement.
{"formula": "RbCrSnO4", "space_group": "Pm", "property": "magnetic ordering temperature, exchange couplings and magnons", "method": {"name": "r²SCAN+U (U = 1 eV on Cr) fit to collinear orders' energies, with a classical Monte Carlo", "program": "The DFT code and UppASD 6.0.2", "known_error": "On oxides and fluorides with a U it was mostly too low, and came within a quarter of the measured ordering temperature for 7 of 9 in our first test but only 1 of 11 in a second, where it gave 0.1 to 2 times the measured one, and it was far too high for a ferromagnetic iodide."}, "notes": ["The couplings are from the energies of collinear orders, with the relaxed crystal held. 16 runs were made, in cells of up to 28 atoms. The k-meshes have 20 to 48 points.", "The Curie–Weiss temperature is much rougher than an ordering temperature, and can have the wrong sign where couplings compete.", "A coupling's neighbours are the number of such pairs that an atom of its first site has, on average.", "With the same couplings, quantum spins S would have mean-field and Curie–Weiss temperatures (S + 1)/S times as large as these classical ones.", "With a U the couplings and magnons may still be too strong. Classical spins order too low, which can hide that in the temperature.", "The values leave out spin–orbit coupling.", "The remaining notes are on the crystal's structure and ground state.", "In our tests on oxides, the gap in r²SCAN with a U missed measured ones by 0.5 eV on average, and was about as often too wide as too narrow.", "r²SCAN+U can choose the wrong magnetic order, or give one to a crystal that really has none."], "caution": "Some of these results are doubtful; see the notes after them.", "structure": {"cell": {"a": 5.263, "b": 3.136, "c": 6.828, "beta": 104.09}, "sites": [["Rb", "1a", 0, 0, 0], ["Cr", "1a", 0.1417, 0, 0.507], ["Sn", "1b", 0.6367, 0.5, 0.4932], ["O", "1a", 0.5216, 0, 0.6562], ["O", "1a", 0.7659, 0, 0.3404], ["O", "1b", 0.0254, 0.5, 0.6542], ["O", "1b", 0.2458, 0.5, 0.3501]], "relaxed_in": "r²SCAN+U (U = 1 eV on Cr)", "starting_structure": "a calculated one, made by putting other elements into a structure from the Materials Project or the Crystallography Open Database and relaxing it with the learned potential PET-OMat"}, "values": {"neel_temperature_K": 32, "mean_field_temperature_K": 82, "curie_weiss_temperature_K": 38, "model_keeps_the_order": true, "magnon_bandwidth_meV": 25, "fastest_magnon_speed_km_per_s": 3.1, "mean_spins_with_what_they_induce_μB": {"Cr": 3.0}, "chief_couplings": [{"pair": "Cr–Cr", "distance_Å": 3.14, "neighbours": 2, "spins": "parallel", "J_meV": 8.1}, {"pair": "Cr–Cr", "distance_Å": 5.26, "neighbours": 2, "spins": "opposed", "J_meV": -1.8}, {"pair": "Cr–Cr", "distance_Å": 6.13, "neighbours": 4, "spins": "opposed", "J_meV": -0.6}, {"pair": "Cr–Cr", "distance_Å": 6.27, "neighbours": 2, "spins": "parallel", "J_meV": -0.4}]}, "ground_state": {"method": "r²SCAN+U", "program": "dft", "energy_above_hull_meV_per_atom": 4, "magnetic_order": "antiferromagnetic"}, "notes_on_the_results": {"notes": ["They are fitted to E = −Σ J e·e over pairs of unit vectors, so a positive J favours parallel spins. There are 5 couplings, out to 6.8 Å, which take in those of longer bonds. Of the couplings, 1 is too small to tell from none, and taken as none. The fit misses the energies by 0.01 meV per spin, where those energies span 20 meV per spin.", "All of one atom's couplings add up to: Cr +21.2 meV. In such a sum each counts as positive where it favours this order. In the model, parallel spins lie 5.7 meV per spin above this order, with the structure held.", "In the model this order is stable against every small turn, so no spiral, canting or other order lies lower.", "In one direction its order has next to no stiffness, since its layers or chains are hardly coupled or since couplings cancel, and a lone layer or chain of such spins never quite orders. So the Monte Carlo's figure is only an estimate: the temperature at which the order spreads across the finite sample that was simulated, or across one of its layers. Whether and where the real crystal orders would depend on its anisotropy and on quantum fluctuations, which are left out.", "The magnons are from linear spin-wave theory without anisotropy. The long waves' speed in the slowest direction couldn't be settled."]}, "run_times": {"this_property": ["r²SCAN+U single point, 12 runs (14 atoms, spin-polarised): from 18 s (45 k-points) to 42 s (48 k-points) on 4 vCPUs (Intel Xeon), summing to 5.5 min.", "r²SCAN+U single point, 4 runs (28 atoms, spin-polarised): from 15 s (3×3×3 k-mesh) to 27 s (20 k-points) on 16 vCPUs (Intel Xeon), summing to 83 s.", "UppASD, classical Heisenberg Monte Carlo temperature scan with the model's ground state and spin waves (2 spins and 10 couplings per cell, supercells of some thousands of spins): 16 s on 16 vCPUs (Intel Xeon).", "Together these used 48 vCPU-minutes."]}}